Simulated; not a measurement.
{"subject": "Diffusion of one W adatom on W(110) with Pd in a quarter of its top layer", "series": ["Adatoms on W(110) with Pd in a quarter of its top layer, in which the adatom changes", "W adatoms on W(110), with a solute in a quarter of its top layer, in which the solute changes"], "substrate": "The cell has Pd₄W₆₀ and one adatom, in 10.95 × 10.95 Å at 109°, and is 22.2 Å high. It was cut from the bcc crystal (a = 3.162 Å in r²SCAN+rVV10), with close-packed rows along x, and its lowest 32 atoms are held. The added element's arrangement is a chosen model, p(2×2), and wasn't compared with others, such as mixed, clustered or misfitted ones. The clean slab was relaxed in each semilocal method, also from one random shake, which found nothing lower by over 0.02 eV. No other reconstruction was tried, whatever the real face does.", "method": {"r²SCAN+rVV10": "Plane-wave PAW in the DFT code, with a cutoff of 450 eV (the middle of a smooth one), 3 × 3 k-points centred on Γ, Gaussian smearing of 0.15 eV extrapolated to zero, and a dipole correction. Sites and saddles were run without spin, unless a test of each found a lower magnetic state. Each site and saddle is converged to 0.03 eV/Å on DFT's own forces, and each saddle's DFT curvature along its path is negative or nearly zero, unless a doubt says otherwise. Forces had an SCF tolerance of 1e-6 eV an atom, which is looser than the default. Each energy had the default, and the program's search for lower electronic states.", "PBEsol": "Converged in the same way at its own lattice constant (-0.2%), with a cutoff of 420 eV. Its points began at r²SCAN+rVV10's, and it had no search of its own for other sites or paths.", "RPBE": "Converged in the same way at its own lattice constant (+1.1%), with a cutoff of 420 eV. Its points began at r²SCAN+rVV10's, and it had no search of its own for other sites or paths.", "search": "The learned potential PET-MAD-S v1.6.0 and then PET-OMAD-S v1.0.0, corrected to this case's 26 r²SCAN+rVV10 points, proposed the structures. From 14 unlike places it found 2 sites and traced 4 paths between sites, and 5 exchanges with one surface atom, of which DFT followed the lowest if it came within about 0.6 eV of the hops. Every energy here is DFT's, but which sites a saddle joins, and the stability of each point in other directions, rest on that corrected potential.", "left_out": "The energies have no zero-point or thermal part, and no spin–orbit coupling. The cell is neutral, and the surface has no defects but those named."}, "known_errors": ["No measurement on a strained, capped, alloyed or partly covered metal was compared. Against 87 measured barriers on flat faces, mostly of metals, r²SCAN+rVV10's median error is 26% (0.08 eV), more often too high than too low, which misses our mark of 20%. Between cases that share an adatom or a substrate and differ by over 0.1 eV, it has the right order in 169 of 186 pairs, with a mean error of 47% of the mean difference. The measurements have errors too, and those of different laboratories sometimes differ severalfold. On the 67 that all three have, the median errors are 25% in r²SCAN+rVV10, 26% in PBEsol and 19% in RPBE.", "Against 26 measured adsorption energies of metal atoms, nearly all on metals, r²SCAN+rVV10's median error is 26% (0.53 eV; always guessing the measured median gives 15%), and it binds too strongly in 21. That misses our mark of 10%.", "A harder search from other starts, begun on another potential, was made for 24 random cases of this sort. It changed none of 31 barriers by over 0.03 eV, and 2 more had a value in only one of the searches. Rearranged structures are only met by chance, and it met one over 0.1 eV below the usual search's lowest in 1 of those cases. In one its lowest site was 1.6 eV (20%) higher.", "In 15 random cases on flat metals, two more layers with a finer k-mesh and more vacuum changed barriers by a mean of 0.01 eV (2% of their mean size) and at most 0.03 eV, and adsorption energies by a mean of 0.04 eV (1% or less of their mean size) and at most 0.14 eV. In 1 case the larger cell gave no barrier. In one more the two cells' lowest sites were unlike structures, 2.8 eV apart.", "In 11 random cases on flat metals, a wider cell changed barriers by a mean of 0.01 eV (3% of their mean size) and at most 0.07 eV, and adsorption energies by a mean of 0.04 eV (1% of their mean size) and at most 0.11 eV. In one more the two cells' lowest sites were unlike structures, 1.1 eV apart."], "meanings": "An adsorption energy is from the clean slab and the free atom, and is negative where the atom binds. A barrier for hopping is the highest saddle on the lowest route that was found from the adatom's lowest site to a copy of it, less that site's energy. A structure counts as rearranged, and not as a site, if an atom of the slab has left its place, or if the adatom lies over 2 Å below where it would touch the slab from above (by covalent radii).", "energies_eV": {"barrier for hopping, in the easiest direction": {"r²SCAN+rVV10": 1.441, "PBEsol": 1.447, "RPBE": 1.501}, "adsorption energy": {"r²SCAN+rVV10": -6.734, "PBEsol": -7.541, "RPBE": -6.302}, "energy after an exchange, from the adatom's lowest site": {"r²SCAN+rVV10": -2.324}}, "not_found": ["The barrier for exchange with a surface atom isn't given in r²SCAN+rVV10, PBEsol and RPBE. Its saddle lies 0.98, 0.96 and 0.84 eV above the lowest site, but it begins at another site, and in r²SCAN+rVV10 the lowest way to there that was traced takes about 1.02 eV."], "agreement_between_methods": ["The barrier for hopping spans 0.060 eV among these 3 methods, or 4% of their mean size.", "The adsorption energy spans 1.239 eV among these 3 methods, or 18% of their mean size.", "They agree on the sign of each energy that more than one of them gives."], "rates_per_second": {"about": "At 25, 100, 250 and 400 °C, for crossing one copy of that saddle from the site that its barrier counts from, by transition-state theory with no tunnelling or recrossing. Every method takes r²SCAN+rVV10's prefactors, which treat the adatom alone, on a held slab, as a quantum harmonic oscillator. The prefactors haven't been checked against measurements, and an error of 0.1 eV in a barrier changes a rate 49-fold at 25 °C and 5.6-fold at 400 °C.", "hopping, in the easiest direction": {"prefactor": "1.9e12, 1.9e12, 1.9e12, 1.9e12 (from vibrations of 2.0, 3.4 and 5.8 THz at the site, and 3.6 and 5.7 THz across the saddle)", "r²SCAN+rVV10": "8.3e-13, 6.5e-8, 2.5e-2, 3.1e1", "PBEsol": "6.6e-13, 5.4e-8, 2.2e-2, 2.8e1", "RPBE": "8.1e-14, 1.0e-8, 6.6e-3, 1.1e1", "fastest_over_slowest": "10, 6.5, 3.8, 2.8"}}, "routes_in_r²SCAN+rVV10": {"barrier for hopping, in the easiest direction": "Routes of this height span the whole plane. On the corrected potential one of them has 2 moves, of 2.9 and 2.6 Å, and advances by (-1.8, 5.2) Å."}, "sites_and_saddles_in_r²SCAN+rVV10": {"lowest site": {"place": "a long bridge (the lattice's own site)", "nearest_neighbours_A": "2 W at 2.42, 1 W at 2.73", "height_over_the_clean_slab's_outermost_atom_A": 1.73, "most_displaced_atom_of_the_slab": "Pd, by 0.26 Å", "adatom's_Bader_charge_e": -0.09, "adatom's_Hirshfeld_moment_muB": 0.0, "change_in_the_work_function_eV": -0.42, "atoms_around_the_adatom_A": "W 0.00 0.00 0.00; W 1.05 1.20 -1.82; W -0.78 -1.39 -1.82; W -1.70 1.20 -1.76; Pd 1.95 -1.38 -1.47; W 0.14 -0.10 -3.97; Pd 0.17 3.80 -1.75; Pd -3.53 -1.42 -1.75"}, "saddle of the hop": {"energy_over_the_lowest_site_eV": 1.441, "place": "a short bridge", "nearest_neighbours_A": "1 W at 2.31, 1 Pd at 2.41", "height_over_the_clean_slab's_outermost_atom_A": 1.74, "most_displaced_atom_of_the_slab": "Pd, by 0.30 Å", "adatom's_Bader_charge_e": 0.08, "adatom's_Hirshfeld_moment_muB": 0.0, "change_in_the_work_function_eV": -0.46, "adatom's_rough_share_of_the_motion_along_the_path": 0.86, "atoms_around_the_adatom_A": "W 0.00 0.00 0.00; W 1.45 -0.16 -1.79; Pd -1.61 -0.08 -1.79; W 0.46 2.37 -1.76; W -0.37 -2.51 -1.76; W -2.22 2.58 -1.82; W 2.37 -2.76 -1.82; W -0.37 1.15 -3.97"}, "saddle of the exchange, whose barrier isn't given": {"energy_over_the_lowest_site_eV": 0.982, "nearest_neighbours_A": "1 W at 2.45, 1 Pd at 2.52, 2 W at 2.55", "height_over_the_clean_slab's_outermost_atom_A": 1.42, "most_displaced_atom_of_the_slab": "Pd, by 1.69 Å, with its neighbours 1 W at 2.52, 2 W at 2.61, 1 W at 2.66 Å", "adatom's_Bader_charge_e": -0.04, "adatom's_Hirshfeld_moment_muB": 0.0, "change_in_the_work_function_eV": -0.21, "adatom's_rough_share_of_the_motion_along_the_path": 0.33, "atoms_around_the_adatom_A": "W 0.00 0.00 0.00; W -1.09 -1.53 -1.57; Pd 1.45 2.06 -0.10; W 1.71 -1.21 -1.46; W -1.71 1.22 -1.46; W -0.06 -0.08 -3.65; W 3.48 1.23 -1.53; W -0.01 3.70 -1.53"}, "end of the exchange": {"energy_over_the_lowest_site_eV": -2.324, "nearest_neighbours_A": "1 Pd at 2.56, 2 W at 2.64, 2 W at 2.68, 1 W at 2.70, 1 W at 2.76, 2 W at 3.11, 1 W at 3.12", "height_over_the_clean_slab's_outermost_atom_A": -0.02, "most_displaced_atom_of_the_slab": "Pd, by 2.48 Å, with its neighbours 1 W at 2.56, 1 W at 2.57, 2 W at 2.86 Å", "place": "in the place of the atom that it pushed out", "adatom's_Bader_charge_e": 0.1, "adatom's_Hirshfeld_moment_muB": 0.0, "change_in_the_work_function_eV": -0.22, "atoms_around_the_adatom_A": "W 0.00 0.00 0.00; Pd 0.99 1.40 1.89; W -2.64 0.02 -0.06; W 0.90 -2.49 -0.06; W 2.68 0.09 -0.01; W -0.80 2.56 -0.01; W -0.88 -1.24 -2.24; W 0.97 1.37 -2.19; W -1.75 1.34 -2.19; W 1.85 -1.20 -2.19; W -1.80 -2.54 -0.07; W 1.95 2.76 -0.06"}, "other site 1": {"energy_over_the_lowest_site_eV": 0.103, "place": "a long bridge (the lattice's own site)", "nearest_neighbours_A": "1 W at 2.44, 1 Pd at 2.46, 2 W at 2.61", "height_over_the_clean_slab's_outermost_atom_A": 1.58, "most_displaced_atom_of_the_slab": "Pd, by 0.41 Å", "adatom's_Bader_charge_e": -0.01, "adatom's_Hirshfeld_moment_muB": 0.0, "change_in_the_work_function_eV": -0.43, "atoms_around_the_adatom_A": "W 0.00 0.00 0.00; W 1.01 1.43 -1.69; Pd -1.16 -1.65 -1.41; W 1.65 -1.27 -1.58; W -1.74 1.13 -1.58; W -0.04 -0.05 -3.78"}}, "clean_surface": {"work_function_eV": {"r²SCAN+rVV10": 4.87, "PBEsol": 4.83, "RPBE": 4.59}, "top_layer's_d_band_centre_from_the_Fermi_level_eV": {"r²SCAN+rVV10": {"Pd": -2.87, "W": -0.05}}}, "free_atom": {"moment_muB": {"r²SCAN+rVV10": 6.0, "PBEsol": 6.0, "RPBE": 6.0}, "note": "Each is that method's lowest state, while the real atom has 4 unpaired electrons (by ASE's table)."}, "run_times": ["r²SCAN+rVV10 relaxation of a bulk metal in the DFT code (1 atoms): 9 s on 8 vCPUs (AMD EPYC).", "r²SCAN+rVV10 relaxation of a clean slab (64 atoms): 443 s on 16 vCPUs (AMD EPYC).", "search for sites and paths on the learned potential PET-MAD-S v1.6.0 (65 atoms): 359 s on 8 vCPUs (AMD EPYC).", "r²SCAN+rVV10 single points that steer the search in the DFT code, 6 runs (65 atoms): 186 to 688 s each on 16 vCPUs (AMD EPYC, Intel Xeon).", "search for sites and paths on the learned potential PET-OMAD-S v1.0.0, corrected to the DFT points so far, 3 runs (65 atoms): 176 to 364 s each on 8 vCPUs (AMD EPYC, Intel Xeon).", "r²SCAN+rVV10 points that settle a minimum, and its search for lower states, in the DFT code, 3 runs (65 atoms): 635 to 1,324 s each on 16 vCPUs (AMD EPYC, Intel Xeon).", "r²SCAN+rVV10 points that settle a saddle, and its search for lower states, in the DFT code, 2 runs (65 atoms): 772 to 1,782 s each on 16 vCPUs (AMD EPYC, Intel Xeon).", "r²SCAN+rVV10 single point of a clean slab, with the search for lower states, in the DFT code (64 atoms): 928 s on 16 vCPUs (AMD EPYC 9755).", "r²SCAN+rVV10 states of a free atom in the DFT code (1 atoms): 31 s on 8 vCPUs (AMD EPYC).", "r²SCAN+rVV10 single points for the adatom's vibrations in the DFT code, 2 runs (65 atoms): 254 to 273 s each on 16 vCPUs (AMD EPYC, Intel Xeon).", "PBEsol relaxation of a bulk metal in the DFT code (1 atoms): 8 s on 8 vCPUs (AMD EPYC).", "PBEsol relaxation of a clean slab, 2 runs (64 atoms): 37 to 796 s each on 16 vCPUs (Intel Xeon, Intel Xeon 6975P-C).", "PBEsol single point of a clean slab, with the search for lower states, in the DFT code (64 atoms): 587 s on 16 vCPUs (Intel Xeon Platinum 8488C).", "PBEsol states of a free atom in the DFT code (1 atoms): 13 s on 8 vCPUs (AMD EPYC).", "PBEsol points that settle a minimum, and its search for lower states, in the DFT code, 2 runs (65 atoms): 344 to 426 s each on 16 vCPUs (AMD EPYC, Intel Xeon).", "PBEsol points that settle a saddle, and its search for lower states, in the DFT code, 2 runs (65 atoms): 296 to 314 s each on 16 vCPUs (AMD EPYC).", "RPBE relaxation of a bulk metal in the DFT code (1 atoms): 7 s on 8 vCPUs (AMD EPYC).", "RPBE relaxation of a clean slab, 2 runs (64 atoms): 51 to 484 s each on 16 vCPUs (AMD EPYC 9755, Intel Xeon).", "RPBE single point of a clean slab, with the search for lower states, in the DFT code (64 atoms): 269 s on 16 vCPUs (Intel Xeon).", "RPBE states of a free atom in the DFT code (1 atoms): 13 s on 8 vCPUs (AMD EPYC).", "RPBE points that settle a minimum, and its search for lower states, in the DFT code, 2 runs (65 atoms): 327 to 988 s each on 16 vCPUs (AMD EPYC, Intel Xeon).", "RPBE points that settle a saddle, and its search for lower states, in the DFT code, 2 runs (65 atoms): 364 to 1,682 s each on 16 vCPUs (AMD EPYC, Intel Xeon)."]}